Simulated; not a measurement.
{"material": "amorphous SiO₂/largely crystalline HfO₂ with an oxide layer of 50% Ba and 50% Mg", "family": "dipole layers between amorphous silica and largely crystalline hafnia", "design": {"dopant": "Ba", "codopant": "Mg", "share": 50}, "added_cations_1e14_per_cm2": {"Ba": 3.63, "Mg": 3.63}, "method": "Learned potentials made this structure. NEP89 quenched the two films, and PET-MAD relaxed them, and then, with every mass set to 25 u, melted the middle of the stack at 5000 K, held it at 3200 K for 4.5 ps, cooled it to 1400 K in 9 ps and then to 100 K, and relaxed it. r²SCAN at 500 eV (PAW, Γ point, dipole correction) then relaxed it for up to 12 steps, towards 0.12 eV/Å. Atoms tagged 0 stayed where the potentials put them, and those tagged 2 moved as one body. The undoped stacks' and crystalline oxides' values were calculated beforehand in the DFT code, with the same PAW files. A threshold shift is the vacuum step of a blank, which is the same stack with a layer of HfO₂, less this stack's.", "check_against_measurements": "This method missed its check: for six elements, differences between mean shifts were 0.32 V off, where 0.25 was allowed and predicting no change gives 0.44. That supports a large change's direction, and not its size. The other quantities are unchecked. No measured shift was compared for Ba.", "limits": "There is no silicon channel, gate metal or fixed charge, and the layer was put at the interface by hand. The potentials have no explicit long-range electrostatics. PET-MAD's energies favour large dipoles more than r²SCAN's do, so it probably exaggerates differences between layers. The slab's free faces can set its gap. The melt's height is fixed by an assumed volume for each oxide, which the added thickness mostly repeats.", "note": "This is one small glass. Its step scatters from glass to glass by 0.6 to 1.2 V, depending on the layer, so only the mean of many is a prediction. A state's shares are as the DFT code divides it among the atoms, and another division would give other shares.", "zero_of_the_shifts": "The blank only adds HfO₂ to HfO₂, which should shift nothing, yet its vacuum step lies 0.26 ± 0.05 V from that of the stack with no layer, for an unknown cause. So the zero of these shifts is unsure by about that much, and those from the blank were mostly more negative than the measured ones.", "threshold_shift_of_all_cells_V": {"mean": -0.983, "standard_error": 0.074, "cells": 128, "mean_from_the_stack_with_no_layer": -0.718}, "r2SCAN": {"vacuum_step_hafnia_less_silica_eV": -0.504, "slab_gap_eV": 3.932, "highest_filled_state_shares": {"O": 0.94, "Si": 0.04, "Hf": 0.0, "Mg": 0.0, "Ba": 0.01}, "lowest_empty_state_shares": {"O": 0.39, "Si": 0.0, "Hf": 0.61, "Mg": 0.0, "Ba": 0.0}, "threshold_shift_V": -1.402, "largest_force_left_eV_per_angstrom": 0.173, "dopants": {"Ba": {"effective_coordination_number": 5.26, "oxygen_bond_angstrom": 2.692, "share_of_its_oxygens_on_Si": 0.78, "share_of_its_oxygens_on_Hf": 0.44}, "Mg": {"effective_coordination_number": 4.05, "oxygen_bond_angstrom": 2.051, "share_of_its_oxygens_on_Si": 0.62, "share_of_its_oxygens_on_Hf": 0.5}}, "Si_O_Si_bridges": 39, "oxygens_on_one_Si": 18, "O_O_bonds": 0}, "structure_from_the_learned_potentials": {"cell_angstrom": [10.5, 10.5, 29.0], "elements": "O O O O O Si O Si O O O O Si O Si O Si O Si O O O O Si O Si Si Si O Si O O O Si O Si Si O Si Si O O Si O O Si O Si O O O O O O O Si Si O O O O Si O O O O O O Si O O Si O Hf O O O O Hf Hf O O Hf O O Hf O O Hf O Hf O O O O O Hf O Hf O O O O O O O Hf O O O Hf Hf Hf O O Hf O Hf Hf O O O Hf Hf Hf O O O O O O Hf Hf Hf O O Hf O O O O O O Hf O Mg O Ba Ba O Ba Mg Ba Mg O O O O Mg O", "tags": "0001011101010110011000000001011011100000001011011100110001011111101111011222212112112211212122221211222212212112211212122211112221121112111112121111111111111111", "positions_angstrom": [[1.98, 3.914, 8.053], [7.871, 2.614, 8.171], [5.545, 5.747, 6.675], [4.716, 7.622, 10.282], [4.013, 0.08, 6.095], [1.446, 1.892, 12.186], [4.129, 5.026, 10.674], [10.326, 7.257, 14.126], [9.98, 6.447, 5.293], [8.457, 4.387, 9.992], [4.756, 4.007, 8.442], [3.323, 9.097, 13.345], [0.583, 4.335, 8.782], [6.796, 9.237, 10.432], [2.425, 9.598, 12.099], [0.914, 9.46, 9.032], [7.845, 2.907, 6.556], [10.278, 6.763, 12.603], [3.035, 1.074, 9.904], [8.814, 4.104, 6.035], [8.344, 1.584, 5.72], [6.611, 7.559, 8.352], [1.002, 4.284, 5.639], [5.262, 9.753, 6.711], [1.362, 9.98, 6.519], [8.335, 0.04, 6.243], [10.143, 5.045, 6.134], [5.034, 0.43, 15.308], [5.351, 8.254, 6.087], [7.589, 1.745, 14.818], [10.433, 2.5, 12.342], [2.798, 0.661, 8.346], [8.896, 7.988, 14.573], [9.044, 1.574, 12.252], [2.397, 2.85, 13.099], [9.176, 7.733, 5.932], [5.084, 4.227, 6.873], [10.095, 8.07, 7.228], [2.203, 3.553, 6.465], [0.196, 9.522, 7.584], [6.27, 3.27, 6.305], [4.989, 9.603, 8.298], [3.055, 2.531, 14.576], [9.394, 0.018, 7.498], [8.58, 1.762, 10.677], [4.819, 3.66, 10.02], [2.123, 1.965, 6.16], [5.017, 6.282, 11.266], [9.243, 0.032, 12.675], [8.293, 4.687, 12.494], [6.756, 10.362, 6.582], [8.835, 9.25, 5.314], [4.78, 6.487, 12.831], [8.744, 0.962, 15.672], [10.26, 2.956, 8.955], [2.582, 0.539, 6.747], [6.294, 7.138, 6.805], [3.386, 10.323, 10.906], [7.734, 7.048, 6.124], [4.012, 3.77, 15.063], [6.22, 3.557, 10.845], [7.388, 4.669, 11.216], [6.615, 6.094, 10.984], [0.816, 8.553, 14.472], [1.777, 1.864, 10.599], [10.331, 5.324, 7.736], [4.208, 2.183, 10.101], [0.767, 5.116, 10.171], [8.754, 2.863, 9.485], [8.012, 2.179, 13.316], [3.7, 4.014, 6.057], [5.823, 8.588, 9.379], [3.271, 0.291, 18.753], [1.757, 7.436, 22.179], [5.254, 0.753, 23.707], [0.006, 1.067, 21.881], [5.253, 3.56, 23.645], [0.733, 3.976, 17.52], [8.757, 2.186, 22.174], [3.173, 4.003, 19.517], [1.911, 10.152, 16.472], [1.754, 0.754, 23.702], [1.476, 5.617, 16.711], [2.871, 6.714, 15.493], [5.258, 8.813, 23.653], [5.258, 7.437, 22.184], [1.736, 7.737, 20.035], [1.518, 0.361, 12.697], [3.507, 10.102, 23.278], [3.161, 5.445, 18.025], [0.008, 10.104, 23.277], [0.286, 6.84, 17.673], [3.506, 1.068, 21.887], [8.757, 6.001, 23.704], [5.252, 6.0, 23.707], [7.01, 8.845, 21.702], [1.927, 1.347, 17.503], [0.006, 6.32, 21.885], [5.389, 3.543, 16.778], [5.604, 4.725, 18.732], [1.755, 6.0, 23.7], [3.506, 6.32, 21.884], [1.753, 3.56, 23.64], [7.006, 6.321, 21.892], [3.975, 1.205, 14.35], [3.5, 3.59, 21.69], [0.004, 4.849, 23.269], [5.282, 9.864, 19.877], [0.006, 8.84, 21.699], [5.352, 2.424, 20.117], [0.013, 3.318, 19.347], [3.502, 4.85, 23.271], [5.255, 2.186, 22.178], [6.774, 7.535, 17.875], [5.129, 7.416, 19.945], [7.008, 10.103, 23.283], [3.738, 2.802, 17.964], [1.755, 2.185, 22.171], [6.993, 8.681, 19.49], [1.76, 8.811, 23.648], [8.755, 3.562, 23.643], [0.001, 3.591, 21.686], [2.732, 8.738, 15.335], [4.964, 6.599, 17.942], [5.353, 0.992, 18.738], [6.915, 2.582, 18.017], [7.004, 3.594, 21.692], [7.006, 1.071, 21.893], [8.758, 8.812, 23.656], [8.973, 4.86, 19.228], [3.7, 8.141, 17.741], [7.004, 4.851, 23.276], [7.237, 3.76, 19.624], [3.452, 8.928, 19.536], [8.772, 7.619, 20.025], [8.761, 0.754, 23.704], [0.069, 6.624, 19.596], [1.3, 4.99, 19.856], [5.55, 5.544, 16.216], [7.285, 10.425, 18.54], [1.969, 2.277, 15.712], [3.515, 8.844, 21.697], [4.71, 9.378, 15.456], [8.758, 7.44, 22.184], [5.141, 1.248, 16.681], [8.593, 1.185, 17.763], [1.856, 2.485, 19.899], [9.553, 8.739, 10.835], [2.212, 7.274, 9.358], [0.174, 5.971, 15.113], [8.276, 6.073, 16.307], [10.132, 4.996, 11.849], [5.984, 8.992, 12.89], [9.691, 9.89, 14.568], [1.6, 8.44, 11.42], [6.466, 0.546, 14.528], [8.729, 2.375, 20.012], [0.031, 1.524, 18.155], [4.307, 5.691, 14.587], [6.897, 3.048, 15.483]]}, "structure_after_r2SCAN": {"cell_angstrom": [10.5, 10.5, 29.0], "elements": "O O O O O Si O Si O O O O Si O Si O Si O Si O O O O Si O Si Si Si O Si O O O Si O Si Si O Si Si O O Si O O Si O Si O O O O O O O Si Si O O O O Si O O O O O O Si O O Si O Hf O O O O Hf Hf O O Hf O O Hf O O Hf O Hf O O O O O Hf O Hf O O O O O O O Hf O O O Hf Hf Hf O O Hf O Hf Hf O O O Hf Hf Hf O O O O O O Hf Hf Hf O O Hf O O O O O O Hf O Mg O Ba Ba O Ba Mg Ba Mg O O O O Mg O", "tags": "0001011101010110011000000001011011100000001011011100110001011111101111011222212112112211212122221211222212212112211212122211112221121112111112121111111111111111", "positions_angstrom": [[1.98, 3.914, 8.053], [7.871, 2.614, 8.171], [5.545, 5.747, 6.675], [4.616, 7.605, 10.078], [4.013, 0.08, 6.095], [1.215, 1.953, 11.957], [4.019, 5.062, 10.626], [9.994, 7.374, 13.845], [9.98, 6.447, 5.293], [8.456, 4.218, 10.231], [4.756, 4.007, 8.442], [3.113, 9.195, 13.329], [0.583, 4.335, 8.782], [6.714, 9.174, 10.482], [2.281, 9.668, 12.044], [0.914, 9.46, 9.032], [7.845, 2.907, 6.556], [9.895, 6.968, 12.291], [2.93, 1.089, 9.886], [8.814, 4.104, 6.035], [8.344, 1.584, 5.72], [6.611, 7.559, 8.352], [1.002, 4.284, 5.639], [5.262, 9.753, 6.711], [1.362, 9.98, 6.519], [8.335, 0.04, 6.243], [10.143, 5.045, 6.134], [4.701, 0.673, 14.944], [5.351, 8.254, 6.087], [7.278, 1.951, 14.516], [10.206, 2.536, 12.182], [2.798, 0.661, 8.346], [8.594, 8.08, 14.384], [8.868, 1.552, 12.144], [2.168, 3.052, 12.668], [9.176, 7.733, 5.932], [5.084, 4.227, 6.873], [10.095, 8.07, 7.228], [2.203, 3.553, 6.465], [0.196, 9.522, 7.584], [6.27, 3.27, 6.305], [4.989, 9.603, 8.298], [2.781, 2.744, 14.148], [9.394, 0.018, 7.498], [8.542, 1.543, 10.52], [4.714, 3.681, 10.028], [2.123, 1.965, 6.16], [4.954, 6.338, 11.095], [9.071, 0.078, 12.727], [8.032, 4.917, 12.608], [6.756, 10.362, 6.582], [8.835, 9.25, 5.314], [4.734, 6.684, 12.628], [8.42, 1.241, 15.428], [10.26, 2.956, 8.955], [2.582, 0.539, 6.747], [6.294, 7.138, 6.805], [3.272, 10.357, 10.885], [7.734, 7.048, 6.124], [3.691, 3.996, 14.648], [6.084, 3.534, 10.899], [7.235, 4.647, 11.284], [6.516, 6.031, 10.772], [0.542, 8.573, 14.244], [1.556, 1.8, 10.392], [10.331, 5.324, 7.736], [4.035, 2.246, 10.137], [0.706, 5.106, 10.177], [8.76, 2.787, 9.488], [7.744, 2.296, 12.996], [3.7, 4.014, 6.057], [5.782, 8.582, 9.358], [2.709, 0.585, 18.179], [1.221, 7.784, 21.705], [4.718, 1.102, 23.232], [-0.53, 1.415, 21.406], [4.717, 3.909, 23.17], [0.644, 4.014, 17.154], [8.221, 2.534, 21.7], [2.688, 4.224, 19.067], [1.109, 10.476, 15.949], [1.218, 1.102, 23.228], [1.133, 5.783, 16.327], [2.538, 6.872, 15.21], [4.722, 9.162, 23.178], [4.722, 7.786, 21.709], [1.201, 8.08, 19.558], [1.32, 0.452, 12.556], [2.971, 10.45, 22.804], [2.77, 5.733, 17.693], [-0.528, 10.452, 22.802], [-0.138, 6.998, 17.19], [2.97, 1.416, 21.412], [8.221, 6.349, 23.23], [4.716, 6.348, 23.232], [6.474, 9.194, 21.227], [1.356, 1.72, 17.017], [-0.53, 6.668, 21.41], [5.018, 3.829, 16.339], [5.281, 5.109, 18.191], [1.219, 6.348, 23.226], [2.97, 6.669, 21.41], [1.217, 3.909, 23.165], [6.47, 6.67, 21.417], [3.691, 1.417, 13.921], [2.964, 3.938, 21.215], [-0.532, 5.198, 22.794], [4.716, 10.209, 19.399], [-0.53, 9.189, 21.224], [4.743, 2.824, 19.646], [-0.47, 3.605, 18.946], [2.966, 5.198, 22.796], [4.719, 2.534, 21.703], [6.277, 7.875, 17.371], [4.592, 7.76, 19.428], [6.472, 10.452, 22.808], [3.33, 3.087, 17.514], [1.219, 2.534, 21.696], [6.455, 8.996, 19.007], [1.224, 9.16, 23.174], [8.219, 3.91, 23.169], [-0.535, 3.94, 21.212], [2.366, 8.95, 15.215], [4.499, 6.918, 17.419], [4.796, 1.345, 18.281], [6.439, 2.867, 17.645], [6.468, 3.943, 21.217], [6.47, 1.419, 21.418], [8.222, 9.161, 23.182], [8.516, 5.131, 18.641], [3.073, 8.428, 17.262], [6.468, 5.199, 22.801], [6.762, 4.114, 19.169], [2.917, 9.258, 19.066], [8.238, 7.92, 19.541], [8.225, 1.103, 23.229], [-0.429, 6.94, 19.121], [0.757, 5.307, 19.386], [5.169, 5.837, 15.748], [6.743, 10.739, 18.116], [1.605, 2.503, 15.187], [2.979, 9.192, 21.222], [4.345, 9.69, 15.38], [8.222, 7.788, 21.71], [4.754, 1.621, 16.235], [8.08, 1.487, 17.448], [1.353, 2.758, 19.506], [9.457, 8.974, 10.7], [2.093, 7.245, 9.415], [-0.141, 5.993, 14.697], [7.895, 6.091, 15.932], [9.89, 5.094, 11.764], [6.306, 8.889, 13.054], [9.794, 10.155, 14.638], [1.48, 8.475, 11.395], [6.17, 0.731, 14.241], [8.221, 2.703, 19.576], [-0.5, 1.832, 17.785], [3.927, 5.924, 14.199], [6.583, 3.298, 15.103]]}, "run_times": ["melt and quench of 2 cells with the learned potential PET-MAD, 64 runs (160 atoms): 2,010 to 4,848 s each on 4 vCPUs (AMD EPYC, Intel Xeon).", "r²SCAN relaxation, 128 runs (160 atoms): 110 to 1,041 s each on 16 vCPUs (AMD EPYC, Intel Xeon).", "HSE06 single point, 4 runs (160 atoms): 398 to 559 s each on 16 vCPUs (AMD EPYC)."]}